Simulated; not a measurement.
{"formula": "K4SrSi3O9", "space_group": "Ama2", "property": "spontaneous polarisation and its reversal", "method": {"name": "r²SCAN, by the Berry phase along a path from a relaxed non-polar structure, at 0 K", "program": "The DFT code, with our own scripts for that structure, the path, the branch and the barrier", "known_error": "The error of these figures isn't known, since our tests against measurement counted no such run."}, "notes": ["Of five far references that were found, DFT was given only the two that a learned potential, PET-OMat, chose after relaxing each itself. No value here is the potential's.", "References were sought only in the crystal's primitive cell. An antipolar order that needs a larger cell wasn't tried, and could lie far lower, even below the crystal.", "The search can miss a real ferroelectric, as in our tests it did NaNO₂, which reverses by turning its groups.", "The remaining notes are on the crystal's structure and ground state.", "The gap in r²SCAN is typically 20 to 30% too narrow, by our tests."], "caution": "Some of these results are doubtful; see the notes after them.", "structure": {"cell": {"a": 10.999, "b": 7.945, "c": 11.919}, "sites": [["K", "4a", 0, 0, 0], ["K", "4a", 0, 0, 0.4441], ["K", "4b", 0.25, 0.0539, 0.6566], ["K", "4b", 0.25, 0.2234, 0.9491], ["Sr", "4b", 0.25, 0.4901, 0.7099], ["Si", "4b", 0.25, 0.2758, 0.4089], ["Si", "8c", 0.0311, 0.3057, 0.2305], ["O", "4a", 0, 0, 0.6847], ["O", "4b", 0.25, 0.074, 0.4192], ["O", "4b", 0.25, 0.378, 0.524], ["O", "8c", 0.0903, 0.2802, 0.778], ["O", "8c", 0.1027, 0.2134, 0.1314], ["O", "8c", 0.1289, 0.3385, 0.3362]], "relaxed_in": "r²SCAN", "starting_structure": "a calculated one from the Materials Project"}, "values": {"spontaneous_polarisation_μC_per_cm2": null, "switching_barrier_upper_bound_meV_per_atom": null, "polar_well_depth_upper_bound_meV_per_atom": null, "ideal_switching_field_upper_bound_MV_per_cm": null}, "ground_state": {"method": "r²SCAN", "program": "dft", "energy_above_hull_meV_per_atom": 0, "magnetic_order": "none"}, "notes_on_the_results": {"notes": ["This run failed a check, so its figures are only in these notes, as calculated, and aren't given as values. The route that was found is so long and so high that it says little of the crystal's own polarisation.", "The polarisation came out as 51.8 μC/cm², along +c. The polarisation is the change from the reference, a non-polar structure halfway to the reversed crystal, on the one branch that the Berry phase follows over 11 points of a path from there to the crystal, which are interpolated and not relaxed. It is the charge that this route carries, and one that moves other atoms, or turns whole molecules, can give another size or the opposite sign.", "Relaxed with its symmetry held, the reference has space group Cmcm, and came out 419 meV per atom above the crystal.", "With its own axes and origin, it has a = 12.568 Å, b = 8.632 Å and c = 11.979 Å, with K at 8e (0.3574, 0, 0), K at 8g (0.2472, 0.2251, 0.25), Sr at 4c (0, 0.3172, 0.25), Si at 4c (0, 0.678, 0.25), Si at 8f (0, 0.1753, 0.5502), O at 4a (0, 0, 0), O at 8f (0, 0.2908, 0.0552), O at 8g (0.0987, 0.5381, 0.25) and O at 16h (0.0948, 0.2125, 0.6385).", "From the reference to the crystal, the crystal's sites move along the polarisation by K1 −1.11, K2 +0.79, K3 +2.01, K4 −0.40, Sr −0.30, Si1 +2.07, Si2 −0.06, O1 −0.61, O2 +1.01, O3 −1.34, O4 +0.51, O5 −0.11 and O6 +0.07 Å, measured from the mean of the O atoms. The largest shift in any direction is 2.42 Å, of K.", "Barrier to reversal: at most 1135 meV per atom, at 49% of the way from the crystal to the reference. The points between the two are interpolated and not relaxed, so the hump may be far smaller or absent on a better path, and another route could be easier. Without the hump, the barrier would be the reference's own height.", "Ideal switching field: at most 580 MV/cm, from the path's steepest slope of the energy against the polarisation, with the whole crystal turning over at once. Real crystals switch at far lower fields, by moving the walls between domains, if they don't break down first.", "The path has a gap at every point that was calculated, and the reference's is 2.62 eV.", "Another reference, in space group P2/m, lies 433 meV per atom above the crystal. It gives no polarisation, since it has no gap, or one under 0.15 eV, in r²SCAN (whose gaps are usually too narrow).", "The search found only far references, which take a large shear, or a shift of over 1.2 Å for some atom or 0.56 Å as a root mean square. A real crystal may well not switch by so long a route.", "A path with a barrier of over 300 meV per atom doesn't show that a field could reverse the crystal."]}, "run_times": {"this_property": ["The learned potential PET-OMat, screening of polarisation-switching paths (34 atoms, 5 paths): 54 s on 4 vCPUs (Intel Xeon).", "r²SCAN relaxation, 4 runs (34 atoms): from 16 s (18 k-points, 2 steps) to 2.0 min (24 k-points, 18 steps) on 16 vCPUs, summing to 3.6 min.", "r²SCAN single point, 2 runs (34 atoms): 14 s (60 k-points) and 29 s (168 k-points) on 16 vCPUs (AMD EPYC).", "r²SCAN single point with band energies, 2 runs (34 atoms, 18 k-points): 8 s (bands at 11 k-points) and 16 s (bands at 40 k-points) on 16 vCPUs.", "r²SCAN single point with Berry-phase polarisation, 10 runs (34 atoms, 48 k-points): 11 to 46 s each on 16 vCPUs, summing to 3.8 min.", "r²SCAN single point with Berry-phase polarisation (34 atoms, 48 k-points): 91 s on 4 vCPUs (Intel Xeon).", "Together these used 2.4 vCPU-hours."]}}